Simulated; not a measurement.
{"formula": "La2Ce2H9", "space_group": "I4/mmm", "property": "plasma frequency and Fermi velocity", "method": {"name": "r²SCAN", "program": "The DFT code and BoltzTraP2 26.3.1", "known_error": "In our tests on 28 metals, its plasma frequencies missed the measured ones by 13% in the median and were mostly too high, most of all in the magnets Fe and FeSn, at 1.7 and 2.6 times the measured."}, "notes": ["BoltzTraP2 interpolated the bands from 914 irreducible k-points. The sums over the Fermi surface are at 300 K, without spin–orbit coupling, averaged over magnetic domains. The plasma frequency is Drude's, unscreened. All electrons are taken to have one mean free path λ, which isn't calculated. Correlations that make electrons heavier are left out.", "These are the figures of the magnetic order that is given, and can change much with that order.", "Where Ce's 4f states lie at the Fermi level, their correlation can make the real velocity and plasma frequency far lower.", "The remaining notes are on the crystal's structure and ground state.", "r²SCAN leaves the 4f electron of trivalent Ce at the Fermi level, which can make an insulator a metal. A partly filled 4f shell has several states in r²SCAN, and a calculation can end in one that is up to 0.1 eV per atom above the lowest.", "r²SCAN can give a metal moments that are too large, or that the real one lacks, and can choose the wrong order."], "caution": "The crystal's structure or ground state is in some doubt; see the notes after the results.", "structure": {"cell": {"a": 5.577, "c": 11.243}, "sites": [["La", "4c", 0, 0.5, 0], ["Ce", "4e", 0, 0, 0.2451], ["H", "2a", 0, 0, 0], ["H", "16m", 0.2412, 0.2412, 0.3708]], "relaxed_in": "r²SCAN", "starting_structure": "a calculated one from the Open Quantum Materials Database"}, "values": {"plasma_frequency_eV": 2.46, "rms_fermi_velocity_1e5_m_per_s": 3.8, "resistivity_times_mean_free_path_1e-16_ohm_m2": 32.2, "lowest_plasma_frequency_eV": 1.78, "highest_plasma_frequency_eV": 2.74, "resistivity_times_mean_free_path_along_best_axis_1e-16_ohm_m2": 26.1, "resistivity_times_mean_free_path_along_worst_axis_1e-16_ohm_m2": 59.8, "spin_polarisation_of_current_percent": -21}, "ground_state": {"method": "r²SCAN", "program": "dft", "energy_above_hull_meV_per_atom": 0, "magnetic_order": "ferromagnetic", "kind_of_order_is_decided_in_this_method": false}, "notes_on_the_results": {"notes": ["The plasma frequency is 2.74 eV in the ab plane and 1.78 along c, with a root mean square of 2.46.", "The resistivity times λ is 26.1 × 10⁻¹⁶ Ω m² in the ab plane and 59.8 along c, with a harmonic mean of 32.2.", "The mean plasma frequency is 1.55 eV for the majority spin and 1.91 eV for the minority spin, which add in squares. In these sums the two spins have 0.10 and 0.11 states per eV and atom, with root-mean-square velocities of 3.45 and 4.09 × 10⁵ m/s. With one relaxation time, the current's spin polarisation is 21%, in favour of the minority spin.", "The remaining notes are on the crystal's structure and ground state.", "The magnetic order is undecided, since the lowest states are too close to rank with confidence."]}, "run_times": {"this_property": ["r²SCAN single point with band energies, 5 runs (13 atoms, 576 k-points, spin-polarised): from 43 s (bands at 121 k-points) to 2.0 min (bands at 320 k-points) on 16 vCPUs, summing to 7.6 min.", "BoltzTraP2, band interpolation and Boltzmann transport, 3 runs (13 atoms, 8 bands): from 4 s (121 irreducible k-points) to 6 s (914 irreducible k-points) on 4 vCPUs (Intel Xeon), summing to 15 s.", "Together these used 2.0 vCPU-hours."]}}